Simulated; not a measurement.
{"material": "amorphous SiO₂/largely crystalline HfO₂ with an oxide layer of 75% Ga and 25% C", "family": "dipole layers between amorphous silica and largely crystalline hafnia", "design": {"dopant": "C", "codopant": "Ga", "share": 75}, "added_cations_1e14_per_cm2": {"C": 1.81, "Ga": 5.44}, "method": "Learned potentials made this structure. NEP89 quenched the two films, and PET-MAD relaxed them, and then, with every mass set to 25 u, melted the middle of the stack at 5000 K, held it at 3200 K for 4.5 ps, cooled it to 1400 K in 9 ps and then to 100 K, and relaxed it. r²SCAN at 500 eV (PAW, Γ point, dipole correction) then relaxed it for up to 12 steps, towards 0.12 eV/Å. Atoms tagged 0 stayed where the potentials put them, and those tagged 2 moved as one body. The undoped stacks' and crystalline oxides' values were calculated beforehand in the DFT code, with the same PAW files. A threshold shift is the vacuum step of a blank, which is the same stack with a layer of HfO₂, less this stack's. In trials with C alone, no chain of bonds joined the silica to the hafnia in 12 of 16 cells. The shift of such a cell is that of two separate faces with the oxide between them, and not of a bonded gate stack. About half of the carbon was free CO₂.", "check_against_measurements": "This method missed its check: for six elements, differences between mean shifts were 0.32 V off, where 0.25 was allowed and predicting no change gives 0.44. That supports a large change's direction, and not its size. The other quantities are unchecked. No measured shift was compared for C. No measured shift was compared for Ga.", "limits": "There is no silicon channel, gate metal or fixed charge, and the layer was put at the interface by hand. The potentials have no explicit long-range electrostatics. PET-MAD's energies favour large dipoles more than r²SCAN's do, so it probably exaggerates differences between layers. The slab's free faces can set its gap. The melt's height is fixed by an assumed volume for each oxide, which the added thickness mostly repeats.", "note": "This is one small glass. Its step scatters from glass to glass by 0.6 to 1.2 V, depending on the layer, so only the mean of many is a prediction. A state's shares are as the DFT code divides it among the atoms, and another division would give other shares.", "zero_of_the_shifts": "The blank only adds HfO₂ to HfO₂, which should shift nothing, yet its vacuum step lies 0.26 ± 0.05 V from that of the stack with no layer, for an unknown cause. So the zero of these shifts is unsure by about that much, and those from the blank were mostly more negative than the measured ones.", "threshold_shift_of_all_cells_V": {"mean": 0.051, "standard_error": 0.082, "cells": 126, "mean_from_the_stack_with_no_layer": 0.314}, "r2SCAN": {"vacuum_step_hafnia_less_silica_eV": 0.347, "slab_gap_eV": 3.81, "highest_filled_state_shares": {"O": 0.95, "Si": 0.0, "Hf": 0.05, "Ga": 0.0, "C": 0.0}, "lowest_empty_state_shares": {"O": 0.68, "Si": 0.3, "Hf": 0.0, "Ga": 0.01, "C": 0.0}, "threshold_shift_V": -1.686, "largest_force_left_eV_per_angstrom": 0.069, "dopants": {"C": {"effective_coordination_number": 2.83, "oxygen_bond_angstrom": 1.278, "share_of_its_oxygens_on_Si": 0.5, "share_of_its_oxygens_on_Hf": 0.17}, "Ga": {"effective_coordination_number": 4.02, "oxygen_bond_angstrom": 1.856, "share_of_its_oxygens_on_Si": 0.4, "share_of_its_oxygens_on_Hf": 0.6}}, "Si_O_Si_bridges": 39, "oxygens_on_one_Si": 16, "O_O_bonds": 0}, "structure_from_the_learned_potentials": {"cell_angstrom": [10.5, 10.5, 29.0], "elements": "O Si O O O O Si O O O Si O O O Si O O Si O Si O Si O O O Si O Si Si O Si Si O O O O Si O O O O O Si O O O O O Si Si Si Si O O O O O O O O Si O O Si Si Si O O Si O Si O Hf O O O Hf Hf Hf O O O Hf Hf O O O Hf Hf O O Hf O O O O Hf O O Hf Hf Hf O O O O O O Hf O Hf O O O O O Hf O Hf Hf O Hf O Hf O O O O O O Hf O Hf O O O O O Hf Hf O O O O Ga Ga O O Ga Ga O O O O O C C O O O O Ga Ga O O", "tags": "101011110110010110111010100010111101110000100001001010100100000101101100222222211122122112121111122112221122211121212121212121212211221212111211111111111111111111111", "positions_angstrom": [[7.398, 7.952, 15.528], [9.276, 6.598, 8.761], [1.951, 10.297, 10.796], [2.996, 5.014, 5.044], [8.924, 10.038, 9.954], [8.805, 7.66, 12.346], [2.806, 4.262, 12.178], [7.803, 3.046, 13.622], [1.563, 6.036, 6.775], [8.631, 6.218, 10.15], [0.798, 0.524, 11.715], [9.256, 2.443, 7.328], [2.486, 1.594, 8.768], [8.072, 9.855, 13.617], [8.118, 1.306, 7.217], [10.307, 9.855, 12.173], [4.414, 4.544, 12.12], [5.619, 5.34, 8.315], [4.228, 1.168, 10.793], [3.151, 0.363, 9.942], [10.177, 3.971, 14.4], [3.418, 9.474, 7.298], [5.462, 1.98, 13.065], [8.483, 7.932, 8.242], [6.891, 5.929, 19.563], [4.455, 5.193, 5.747], [5.246, 6.572, 5.384], [1.819, 4.564, 6.111], [9.972, 0.191, 16.711], [4.248, 5.209, 7.404], [5.308, 0.775, 11.999], [1.327, 2.71, 9.782], [2.544, 9.986, 18.028], [10.268, 8.398, 14.392], [0.328, 7.123, 8.707], [2.437, 7.952, 12.574], [9.313, 9.003, 13.113], [2.286, 3.527, 10.772], [0.644, 3.569, 8.615], [4.739, 2.2, 7.461], [10.146, 8.079, 6.333], [4.772, 8.794, 6.722], [8.269, 6.298, 11.705], [6.522, 4.073, 7.796], [7.016, 1.912, 6.183], [3.622, 9.763, 8.9], [6.17, 6.789, 7.842], [6.703, 0.726, 11.133], [5.922, 2.996, 6.705], [5.887, 7.631, 6.469], [7.717, 0.447, 9.961], [8.675, 8.676, 6.817], [2.347, 3.645, 13.534], [8.685, 10.321, 6.866], [0.359, 1.7, 10.562], [0.257, 4.085, 6.008], [2.465, 3.141, 6.632], [8.964, 4.983, 12.307], [2.119, 8.528, 7.151], [7.323, 1.287, 8.632], [10.026, 3.853, 7.462], [3.101, 0.407, 6.565], [5.366, 3.873, 5.445], [5.172, 5.766, 11.393], [0.922, 7.451, 7.214], [8.732, 4.365, 13.802], [7.959, 5.508, 14.646], [9.201, 5.213, 7.862], [6.456, 2.439, 14.281], [5.338, 5.291, 9.862], [3.167, 1.871, 7.313], [7.318, 8.254, 5.979], [9.727, 2.459, 22.427], [8.372, 9.463, 23.887], [3.121, 5.959, 23.897], [8.372, 5.958, 23.888], [9.74, 5.958, 22.42], [7.07, 4.206, 23.526], [9.74, 9.46, 22.418], [4.132, 4.303, 18.249], [5.344, 9.585, 15.515], [6.973, 9.541, 19.597], [1.825, 7.709, 23.527], [7.077, 7.71, 23.518], [1.952, 2.24, 19.333], [8.313, 0.723, 21.937], [5.922, 2.461, 23.955], [1.475, 2.205, 14.767], [5.252, 5.886, 18.418], [3.064, 4.201, 21.946], [9.28, 4.33, 18.192], [1.817, 0.711, 23.534], [0.135, 0.866, 15.441], [4.398, 9.597, 20.353], [9.72, 2.834, 20.249], [1.906, 6.192, 14.763], [6.06, 0.773, 19.79], [0.669, 2.459, 23.956], [5.592, 4.207, 22.142], [3.801, 10.447, 16.556], [3.078, 3.949, 19.801], [4.487, 5.959, 22.424], [0.344, 4.207, 22.144], [5.932, 5.964, 23.947], [6.716, 1.324, 15.352], [7.032, 2.45, 19.682], [3.076, 7.711, 21.942], [5.591, 0.713, 22.142], [4.475, 2.46, 22.433], [10.024, 1.112, 18.014], [3.016, 0.582, 19.705], [1.098, 3.468, 16.499], [5.933, 9.458, 23.948], [9.416, 5.986, 20.331], [5.602, 7.711, 22.13], [4.778, 0.718, 18.255], [7.07, 0.712, 23.526], [5.727, 3.76, 15.056], [4.487, 9.461, 22.426], [0.242, 2.905, 18.443], [3.113, 2.462, 23.915], [3.169, 7.944, 19.78], [8.314, 4.2, 21.938], [8.123, 4.065, 19.843], [0.68, 5.963, 23.951], [1.326, 4.684, 19.12], [3.121, 9.462, 23.898], [9.607, 9.102, 20.196], [0.343, 0.714, 22.143], [3.062, 0.723, 21.948], [7.983, 7.905, 19.901], [6.594, 3.736, 17.161], [1.819, 4.206, 23.533], [8.364, 2.461, 23.906], [3.999, 5.982, 20.242], [0.354, 7.71, 22.134], [2.882, 9.098, 15.003], [8.327, 7.711, 21.933], [10.44, 6.042, 18.604], [9.21, 7.927, 16.257], [1.796, 9.588, 20.332], [0.679, 9.456, 23.95], [4.33, 2.254, 20.361], [4.395, 7.621, 18.24], [4.487, 8.8, 14.036], [7.125, 10.038, 15.191], [5.72, 5.586, 16.31], [3.074, 1.458, 15.616], [6.461, 6.569, 14.791], [0.547, 9.18, 19.041], [8.522, 9.991, 16.435], [6.637, 6.195, 11.881], [1.366, 1.27, 12.976], [10.362, 6.273, 16.543], [0.162, 9.244, 17.187], [2.871, 6.936, 12.001], [6.062, 4.28, 16.221], [8.84, 7.441, 18.166], [4.023, 7.002, 11.361], [2.183, 5.835, 11.961], [5.051, 7.096, 13.839], [0.765, 5.03, 15.5], [1.623, 7.907, 14.439], [1.368, 7.436, 18.976], [4.887, 9.883, 12.616]]}, "structure_after_r2SCAN": {"cell_angstrom": [10.5, 10.5, 29.0], "elements": "O Si O O O O Si O O O Si O O O Si O O Si O Si O Si O O O Si O Si Si O Si Si O O O O Si O O O O O Si O O O O O Si Si Si Si O O O O O O O O Si O O Si Si Si O O Si O Si O Hf O O O Hf Hf Hf O O O Hf Hf O O O Hf Hf O O Hf O O O O Hf O O Hf Hf Hf O O O O O O Hf O Hf O O O O O Hf O Hf Hf O Hf O Hf O O O O O O Hf O Hf O O O O O Hf Hf O O O O Ga Ga O O Ga Ga O O O O O C C O O O O Ga Ga O O", "tags": "101011110110010110111010100010111101110000100001001010100100000101101100222222211122122112121111122112221122211121212121212121212211221212111211111111111111111111111", "positions_angstrom": [[7.352, 7.946, 15.446], [9.276, 6.598, 8.761], [1.921, 10.275, 10.749], [2.996, 5.014, 5.044], [8.982, 10.082, 9.86], [8.792, 7.678, 12.246], [2.812, 4.223, 12.189], [7.765, 3.068, 13.485], [1.563, 6.036, 6.775], [8.574, 6.203, 10.107], [0.794, 0.51, 11.698], [9.256, 2.443, 7.328], [2.486, 1.594, 8.768], [8.052, 9.832, 13.559], [8.118, 1.306, 7.217], [10.271, 9.867, 12.121], [4.417, 4.511, 12.112], [5.619, 5.34, 8.315], [4.227, 1.154, 10.768], [3.137, 0.356, 9.94], [10.146, 3.931, 14.332], [3.418, 9.474, 7.298], [5.47, 1.912, 13.014], [8.483, 7.932, 8.242], [6.805, 5.945, 19.441], [4.455, 5.193, 5.747], [5.246, 6.572, 5.384], [1.819, 4.564, 6.111], [9.947, 0.148, 16.633], [4.248, 5.209, 7.404], [5.291, 0.702, 11.971], [1.325, 2.71, 9.788], [2.559, 9.762, 18.078], [10.247, 8.356, 14.31], [0.328, 7.123, 8.707], [2.397, 7.907, 12.527], [9.298, 8.992, 13.063], [2.307, 3.511, 10.758], [0.644, 3.569, 8.615], [4.739, 2.2, 7.461], [10.146, 8.079, 6.333], [4.772, 8.794, 6.722], [8.256, 6.294, 11.674], [6.522, 4.073, 7.796], [7.016, 1.912, 6.183], [3.622, 9.763, 8.9], [6.17, 6.789, 7.842], [6.681, 0.572, 11.096], [5.922, 2.996, 6.705], [5.887, 7.631, 6.469], [7.73, 0.423, 9.941], [8.675, 8.676, 6.817], [2.352, 3.584, 13.533], [8.685, 10.321, 6.866], [0.355, 1.708, 10.564], [0.257, 4.085, 6.008], [2.465, 3.141, 6.632], [8.992, 4.994, 12.246], [2.119, 8.528, 7.151], [7.323, 1.287, 8.632], [10.026, 3.853, 7.462], [3.101, 0.407, 6.565], [5.366, 3.873, 5.445], [5.158, 5.75, 11.4], [0.922, 7.451, 7.214], [8.722, 4.355, 13.728], [7.96, 5.512, 14.562], [9.201, 5.213, 7.862], [6.47, 2.42, 14.209], [5.333, 5.287, 9.856], [3.167, 1.871, 7.313], [7.318, 8.254, 5.979], [9.639, 2.495, 22.32], [8.284, 9.498, 23.78], [3.034, 5.994, 23.79], [8.284, 5.994, 23.782], [9.652, 5.993, 22.313], [6.982, 4.242, 23.419], [9.652, 9.496, 22.311], [4.073, 4.312, 18.135], [5.318, 9.61, 15.43], [6.878, 9.54, 19.489], [1.737, 7.744, 23.42], [6.989, 7.745, 23.411], [1.893, 2.257, 19.217], [8.226, 0.758, 21.83], [5.834, 2.496, 23.848], [1.466, 2.136, 14.768], [5.149, 5.924, 18.334], [2.976, 4.237, 21.839], [9.212, 4.328, 18.094], [1.729, 0.746, 23.427], [0.036, 0.851, 15.339], [4.326, 9.638, 20.258], [9.633, 2.846, 20.145], [1.892, 6.115, 14.701], [5.979, 0.784, 19.717], [0.582, 2.495, 23.849], [5.505, 4.242, 22.035], [3.773, 10.299, 16.578], [3.014, 3.97, 19.686], [4.4, 5.995, 22.317], [0.256, 4.242, 22.037], [5.844, 6.0, 23.84], [6.805, 1.32, 15.268], [6.946, 2.469, 19.619], [2.988, 7.747, 21.836], [5.504, 0.749, 22.035], [4.387, 2.496, 22.326], [10.091, 1.028, 17.96], [2.919, 0.608, 19.67], [1.05, 3.41, 16.428], [5.845, 9.493, 23.841], [9.324, 6.004, 20.225], [5.514, 7.746, 22.023], [4.696, 0.714, 18.168], [6.982, 0.747, 23.419], [5.72, 3.729, 14.973], [4.399, 9.496, 22.319], [0.159, 2.895, 18.385], [3.025, 2.498, 23.808], [3.081, 8.025, 19.631], [8.226, 4.236, 21.831], [8.026, 4.094, 19.738], [0.592, 5.998, 23.844], [1.259, 4.678, 19.0], [3.033, 9.498, 23.791], [9.513, 9.12, 20.076], [0.256, 0.749, 22.036], [2.974, 0.758, 21.841], [7.909, 7.922, 19.799], [6.582, 3.654, 17.08], [1.731, 4.242, 23.426], [8.276, 2.496, 23.799], [3.919, 6.027, 20.108], [0.266, 7.745, 22.027], [2.856, 8.986, 14.983], [8.239, 7.747, 21.826], [10.371, 6.037, 18.524], [9.171, 7.892, 16.183], [1.67, 9.65, 20.298], [0.592, 9.492, 23.843], [4.251, 2.269, 20.253], [4.324, 7.661, 18.082], [4.45, 8.754, 14.002], [7.112, 10.01, 15.14], [5.745, 5.54, 16.255], [2.965, 1.298, 15.679], [6.438, 6.536, 14.744], [0.473, 9.206, 18.962], [8.489, 9.958, 16.398], [6.631, 6.169, 11.866], [1.421, 1.21, 12.95], [10.346, 6.256, 16.451], [0.16, 9.199, 17.062], [2.841, 6.892, 11.967], [6.061, 4.227, 16.155], [8.774, 7.436, 18.062], [3.991, 6.959, 11.32], [2.175, 5.78, 11.947], [5.022, 7.052, 13.787], [0.733, 4.973, 15.447], [1.586, 7.825, 14.412], [1.266, 7.443, 18.938], [4.808, 9.82, 12.552]]}, "run_times": ["melt and quench of 2 cells with the learned potential PET-MAD, 64 runs (165 atoms): 2,053 to 5,381 s each on 4 vCPUs (AMD EPYC, Intel Xeon).", "r²SCAN relaxation, 126 runs (165 atoms): 139 to 1,157 s each on 16 vCPUs (AMD EPYC, Intel Xeon).", "HSE06 single point, 4 runs (165 atoms): 400 to 751 s each on 16 vCPUs (AMD EPYC, Intel Xeon)."]}